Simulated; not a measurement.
{"material": "BaSnO₃/KTa₀.₂₅Sb₀.₇₅O₃ on SrHf₀.₅Sn₀.₅O₃(001)", "family": "junctions of perovskite oxides", "design": {"substrate": "SrHf0.5Sn0.5O3", "face": "001", "first": "BaSnO3", "second": "KTa0.25Sb0.75O3"}, "junction": "BaSnO₃/KTa₀.₂₅Sb₀.₇₅O₃ on SrHf₀.₅Sn₀.₅O₃(001)", "structure": "perovskite", "substrate": "SrHf₀.₅Sn₀.₅O₃", "face": "(001)", "method": {"program": "dft", "version": "0.2.0 for most permittivities and relaxations of superlattices", "settings": "PAW at 520 eV. Each layer is relaxed in r²SCAN as a strained bulk crystal. Its band edges are those of a dielectric-dependent hybrid, which is PBE0 with its share of exact exchange set once to the inverse of the layer's electronic permittivity in r²SCAN. r²SCAN adds the shifts from a finer k-mesh and from spin–orbit coupling. The potentials at the atoms of an r²SCAN superlattice line up the two layers, whose middles are held while the interfaces relax, and the barriers are the mean of its two interfaces'."}, "check_against_measurements": {"summary": "The barrier for holes was compared with five measured junctions (Schafranek et al., 2011; Treske et al., 2015; Baniecki et al., 2017; Kim et al., 2019; Hoffmann et al., 2026), which are too few for a verdict. Two of the five are photoemission values that their authors think 0.3 and 0.4 eV too small, and two more junctions were left out since laboratories disagree. Its mean error was 0.58 eV in a value, more than the measured values' mean size of 0.34 eV, and 0.43 eV in a change between two junctions, which beats predicting no change (0.73 eV) only through one of the five. Two barriers calculated as 1.1 eV were measured as 0.16 and 0.30 eV, and one calculated as −0.54 eV as 0.15 eV. HSE06, which hadn't been chosen beforehand, did better on the same five, with 0.37 eV in a value and 0.16 eV in a change. The barrier for electrons did worse than predicting no change, with a mean error of 1.2 eV on six junctions, whose values were derived from valence offsets and gaps, or from tunnelling fits that their authors call underestimates (Kim et al., 2017 and 2019; Cho et al., 2021). Alloys and the gaps are unchecked.", "properties": {"barrier for holes": {"bar": "missed, with too few cases, an error in a change of 0.43 eV, against a bar of 0.35 and 0.73 for predicting no change, and an error in a value of 0.58 eV, against a bar of 0.17", "least_change_taken_as_resolved": "0.75 eV"}}, "failed": {"barrier for electrons": "an error in a change of 0.83 eV, against a bar of 0.13 and 0.27 for predicting no change"}}, "warnings": "An alloy is one small ordered cell, the interfaces are undoped, and the atoms don't vibrate. Whether a layer could be grown, or would relax its strain, separate or take another structure, is untested. Each bulk layer keeps a centre of inversion, so a ferroelectric is calculated unpolarised. The superlattice's free planes can polarise. In five junctions with a titanate, barring their moves in the plane changed the r²SCAN line-up by up to 0.05 eV. Relaxed in the DFT code's r²SCAN, eleven alloys' lattice constants lay from 0.1% below to 0.8% above the interpolated ones, so an alloy's strains can be out by that much. Two B cations in equal amounts are in rock-salt order, whose gap may be far from a random alloy's. The layers share an AO plane at one interface and a BO₂ plane at the other, and the barriers are the mean of the two. Those planes leave no charge even where the cations' valences differ, so any electron gas is left out.", "definitions": "The barrier for electrons is the second layer's conduction edge less the first's, and that for holes is the first's valence edge less the second's. Of the four methods, the last is the result, and the only one that the check against measurements speaks of. The substrate only sets the lattice in the plane. Strain is positive under tension, against a lattice that in an alloy is interpolated linearly between calculated ones.", "barriers_from_the_first_layer_into_the_second_eV": {"r²SCAN": {"electrons": -0.641, "holes": -0.226}, "HSE06": {"electrons": -0.656, "holes": -0.222}, "dielectric-dependent hybrid": {"electrons": -0.664, "holes": -0.274}, "that hybrid with spin–orbit coupling": {"electrons": -0.662, "holes": -0.271}}, "calculated_alignment": "straddling (type I)", "layers": [{"material": "BaSnO₃", "is_an_ordered_model_of_an_alloy": false, "strains_along_the_cell_vectors_in_the_plane_percent": [-1.56, -1.56], "principal_strains_in_the_plane_percent": [-1.56, -1.56], "strain_along_the_growth_percent": 1.04, "mean_bonds_A": {"Sn–O": 2.051}, "mean_B_O_B_angles_degrees": {"in the plane": 179.7, "across the plane": 179.8}, "electronic_permittivity_r2scan": 4.27, "share_of_exact_exchange": 0.234, "orbitals_of_the_edges_r2scan": {"valence": {"O 2p": 1.0}, "conduction": {"O 2s": 0.269, "Sn 5s": 0.68, "Ba 5s": 0.007, "Ba 6s": 0.044}}, "gap_eV": {"r²SCAN": 1.83, "HSE06": 2.796, "dielectric-dependent hybrid": 3.355, "that hybrid with spin–orbit coupling": 3.361}, "structure_before_relaxing_A": {"symbols": ["O", "O", "O", "O", "O", "O", "O", "O", "O", "O", "O", "O", "Sn", "Sn", "Sn", "Sn", "Ba", "Ba", "Ba", "Ba"], "cell": [[5.751, 0.0, 0.0], [0.0, 5.751, 0.0], [0.0, 0.0, 8.340193]], "positions": [[1.293975, 1.581525, -0.208501], [4.169475, 1.293975, 0.208501], [1.581525, 4.457025, -0.208501], [4.457025, 4.169475, 0.208501], [0.287556, 0.0, 2.085048], [2.587944, 2.8755, 2.085048], [1.293975, 1.581525, 4.378597], [4.169475, 1.293975, 3.961596], [1.581525, 4.457025, 4.378597], [4.457025, 4.169475, 3.961596], [-0.287556, 0.0, 6.255145], [3.163056, 2.8755, 6.255145], [0.0, 0.0, 0.0], [2.8755, 2.8755, 0.0], [0.0, 0.0, 4.170097], [2.8755, 2.8755, 4.170097], [2.8755, 0.0, 2.085048], [0.0, 2.8755, 2.085048], [2.8755, 0.0, 6.255145], [0.0, 2.8755, 6.255145]]}, "structure_after_relaxing_A": {"symbols": ["O", "O", "O", "O", "O", "O", "O", "O", "O", "O", "O", "O", "Sn", "Sn", "Sn", "Sn", "Ba", "Ba", "Ba", "Ba"], "cell": [[5.751, 0.0, 0.0], [0.0, 5.751, 0.0], [0.0, 0.0, 8.348159]], "positions": [[1.434499, 1.44101, 8.344891], [4.309999, 1.43449, 0.003269], [1.441001, 4.31651, 8.344891], [4.316501, 4.30999, 0.003269], [0.00403, 2.9e-05, 2.08704], [2.87147, 2.875529, 2.08704], [1.434499, 1.44101, 4.177348], [4.309999, 1.43449, 4.170811], [1.441001, 4.31651, 4.177348], [4.316501, 4.30999, 4.170811], [5.74697, -2.9e-05, 6.261119], [2.87953, 2.875471, 6.261119], [0.0, 0.0, 0.0], [2.8755, 2.8755, 0.0], [0.0, 0.0, 4.17408], [2.8755, 2.8755, 4.17408], [2.87576, 0.000142, 2.08704], [-0.00026, 2.875642, 2.08704], [2.87524, -0.000142, 6.261119], [0.00026, 2.875358, 6.261119]]}}, {"material": "KTa₀.₂₅Sb₀.₇₅O₃", "is_an_ordered_model_of_an_alloy": true, "strains_along_the_cell_vectors_in_the_plane_percent": [2.4, 2.4], "principal_strains_in_the_plane_percent": [2.4, 2.4], "strain_along_the_growth_percent": -0.93, "mean_bonds_A": {"Ta–O": 2.009, "Sb–O": 2.012}, "mean_B_O_B_angles_degrees": {"in the plane": 180.0, "across the plane": 180.0}, "electronic_permittivity_r2scan": 4.42, "share_of_exact_exchange": 0.226, "orbitals_of_the_edges_r2scan": {"valence": {"O 2p": 1.0}, "conduction": {"O 2s": 0.193, "O 2p": 0.247, "Ta 6s": 0.037, "Sb 5s": 0.499, "K 4s": 0.014}}, "gap_eV": {"r²SCAN": 0.963, "HSE06": 1.918, "dielectric-dependent hybrid": 2.418, "that hybrid with spin–orbit coupling": 2.427}, "structure_before_relaxing_A": {"symbols": ["O", "O", "O", "O", "O", "O", "O", "O", "O", "O", "O", "O", "Ta", "Sb", "Sb", "Sb", "K", "K", "K", "K"], "cell": [[5.751, 0.0, 0.0], [0.0, 5.751, 0.0], [0.0, 0.0, 7.82961]], "positions": [[1.293975, 1.581525, -0.195746], [4.169475, 1.293975, 0.195746], [1.581525, 4.457025, -0.195746], [4.457025, 4.169475, 0.195746], [0.287542, 0.0, 1.957402], [2.587958, 2.8755, 1.957402], [1.293975, 1.581525, 4.110551], [4.169475, 1.293975, 3.719059], [1.581525, 4.457025, 4.110551], [4.457025, 4.169475, 3.719059], [-0.287542, 0.0, 5.872207], [3.163042, 2.8755, 5.872207], [0.0, 0.0, 0.0], [2.8755, 2.8755, 0.0], [0.0, 0.0, 3.914805], [2.8755, 2.8755, 3.914805], [2.8755, 0.0, 1.957402], [0.0, 2.8755, 1.957402], [2.8755, 0.0, 5.872207], [0.0, 2.8755, 5.872207]]}, "structure_after_relaxing_A": {"symbols": ["O", "O", "O", "O", "O", "O", "O", "O", "O", "O", "O", "O", "Ta", "Sb", "Sb", "Sb", "K", "K", "K", "K"], "cell": [[5.751, 0.0, 0.0], [0.0, 5.751, 0.0], [-7.6e-05, -5.6e-05, 7.868283]], "positions": [[1.433992, 1.434143, 7.867937], [4.316793, 1.434065, 0.000244], [1.43413, 4.316879, 7.868039], [4.316931, 4.316801, 0.000346], [0.000411, 0.0, 1.971344], [2.874609, 2.875269, 1.969249], [1.438871, 1.438748, 3.934753], [4.312354, 1.438954, 3.93372], [1.43857, 4.311989, 3.934563], [4.312053, 4.312196, 3.933529], [5.750513, -5.7e-05, 5.896938], [2.876315, 2.875675, 5.899034], [0.0, 0.0, -0.0], [2.8755, 2.8755, -0.0], [-3.8e-05, -2.8e-05, 3.934141], [2.875462, 2.875472, 3.934141], [2.875287, -6.3e-05, 1.978443], [-3.6e-05, 2.875427, 1.978289], [2.875637, 7e-06, 5.88984], [-4e-05, 2.875517, 5.889994]]}}], "superlattice": {"thicknesses_A": {"BaSnO₃": 23.0, "KTa₀.₂₅Sb₀.₇₅O₃": 25.6}, "atoms_held": [1, 3, 6, 8, 11, 14, 17, 20, 23, 26, 29, 31, 34, 36, 39, 42, 45, 48, 51, 53, 56, 59, 63, 66, 70, 73, 76, 79, 82, 85, 89, 92, 95, 98, 102, 105, 108, 111, 115, 118], "structure_before_relaxing_A": {"symbols": ["O", "O", "O", "O", "O", "O", "O", "O", "O", "O", "O", "O", "O", "O", "O", "O", "O", "O", "O", "O", "O", "O", "O", "O", "O", "O", "O", "O", "O", "O", "O", "O", "O", "Sn", "Sn", "Sn", "Sn", "Sn", "Sn", "Sn", "Sn", "Sn", "Sn", "Sn", "Ba", "Ba", "Ba", "Ba", "Ba", "Ba", "Ba", "Ba", "Ba", "Ba", "Ba", "O", "O", "O", "O", "O", "O", "O", "O", "O", "O", "O", "O", "O", "O", "O", "O", "O", "O", "O", "O", "O", "O", "O", "O", "O", "O", "O", "O", "O", "O", "O", "O", "O", "O", "O", "O", "O", "O", "O", "Ta", "Ta", "Ta", "Sb", "Sb", "Sb", "Sb", "Sb", "Sb", "Sb", "Sb", "Sb", "Sb", "K", "K", "K", "K", "K", "K", "K", "K", "K", "K", "K", "K", "K"], "cell": [[5.751, 0.0, 0.0], [0.0, 5.751, 0.0], [-0.000247, -0.000182, 48.529357]], "positions": [[1.434252, 1.440828, 48.526089], [1.434499, 1.44101, 8.344891], [1.434499, 1.44101, 16.69305], [4.309999, 1.43449, 8.351428], [4.309999, 1.43449, 16.699587], [1.440754, 4.316328, 48.526089], [1.441001, 4.31651, 8.344891], [1.441001, 4.31651, 16.69305], [4.316501, 4.30999, 8.351428], [4.316501, 4.30999, 16.699587], [0.00403, 2.9e-05, 2.08704], [0.00403, 2.9e-05, 10.435199], [0.00403, 2.9e-05, 18.783358], [2.87147, 2.875529, 2.08704], [2.87147, 2.875529, 10.435199], [2.87147, 2.875529, 18.783358], [1.434499, 1.44101, 4.177348], [1.434499, 1.44101, 12.525507], [1.434499, 1.44101, 20.873666], [4.309999, 1.43449, 4.170811], [4.309999, 1.43449, 12.51897], [4.309999, 1.43449, 20.867129], [1.441001, 4.31651, 4.177348], [1.441001, 4.31651, 12.525507], [1.441001, 4.31651, 20.873666], [4.316501, 4.30999, 4.170811], [4.316501, 4.30999, 12.51897], [4.316501, 4.30999, 20.867129], [5.74697, 5.750971, 6.261119], [5.74697, -2.9e-05, 14.609278], [2.87953, 2.875471, 6.261119], [2.87953, 2.875471, 14.609278], [2.87953, 2.875471, 22.957437], [0.0, 0.0, -0.0], [0.0, 0.0, 8.348159], [0.0, 0.0, 16.696318], [2.8755, 2.8755, 8.348159], [2.8755, 2.8755, 16.696318], [0.0, 0.0, 4.17408], [0.0, 0.0, 12.522239], [0.0, 0.0, 20.870398], [2.8755, 2.8755, 4.17408], [2.8755, 2.8755, 12.522239], [2.8755, 2.8755, 20.870398], [2.87576, 0.000142, 2.08704], [2.87576, 0.000142, 10.435199], [2.87576, 0.000142, 18.783358], [5.75074, 2.875642, 2.08704], [5.75074, 2.875642, 10.435199], [5.75074, 2.875642, 18.783358], [2.87524, 5.750858, 6.261119], [2.87524, 5.750858, 14.609278], [0.00026, 2.875358, 6.261119], [0.00026, 2.875358, 14.609278], [0.00026, 2.875358, 22.957437], [1.434049, 1.434185, 24.924162], [1.433973, 1.434129, 32.792445], [1.433897, 1.434073, 40.660728], [4.316774, 1.434051, 24.924752], [4.316698, 1.433995, 32.793035], [4.316622, 1.433939, 40.661318], [4.316793, 1.434065, 0.000244], [1.434187, 4.316921, 24.924264], [1.434111, 4.316865, 32.792547], [1.434035, 4.316809, 40.66083], [4.316912, 4.316787, 24.924854], [4.316836, 4.316731, 32.793137], [4.31676, 4.316675, 40.66142], [4.316931, 4.316801, 0.000346], [0.000392, -1.4e-05, 26.895852], [0.000316, -7e-05, 34.764135], [0.00024, -0.000126, 42.632418], [2.87459, 2.875255, 26.893757], [2.874514, 2.875199, 34.76204], [2.874438, 2.875143, 42.630323], [1.438852, 1.438734, 28.859261], [1.438776, 1.438678, 36.727544], [1.4387, 1.438622, 44.595827], [4.312335, 1.43894, 28.858228], [4.312259, 1.438884, 36.726511], [4.312183, 1.438828, 44.594794], [1.438551, 4.311975, 28.859071], [1.438475, 4.311919, 36.727354], [1.438399, 4.311863, 44.595637], [4.312034, 4.312182, 28.858037], [4.311958, 4.312126, 36.72632], [4.311882, 4.31207, 44.594603], [5.75057, -1.5e-05, 22.953163], [5.750494, -7.1e-05, 30.821446], [5.750418, -0.000127, 38.689729], [5.750342, 5.750817, 46.558012], [2.876296, 2.875661, 30.823542], [2.87622, 2.875605, 38.691825], [2.876144, 2.875549, 46.560108], [-1.9e-05, -1.4e-05, 24.924508], [-9.5e-05, -7e-05, 32.792791], [-0.000171, -0.000126, 40.661074], [2.875481, 2.875486, 24.924508], [2.875405, 2.87543, 32.792791], [2.875329, 2.875374, 40.661074], [2.8755, 2.8755, 0.0], [-5.7e-05, -4.2e-05, 28.858649], [-0.000133, -9.8e-05, 36.726932], [-0.000209, -0.000154, 44.595215], [2.875443, 2.875458, 28.858649], [2.875367, 2.875402, 36.726932], [2.875291, 2.875346, 44.595215], [2.875268, -7.7e-05, 26.902951], [2.875192, 5.750867, 34.771234], [2.875116, 5.750811, 42.639517], [-5.5e-05, 2.875413, 26.902797], [-0.000131, 2.875357, 34.77108], [-0.000207, 2.875301, 42.639363], [2.875694, 4.9e-05, 22.946065], [2.875618, -7e-06, 30.814348], [2.875542, -6.3e-05, 38.682631], [2.875466, -0.000119, 46.550914], [-5.9e-05, 2.875503, 30.814502], [-0.000135, 2.875447, 38.682785], [-0.000211, 2.875391, 46.551068]]}, "structure_after_relaxing_A": {"symbols": ["O", "O", "O", "O", "O", "O", "O", "O", "O", "O", "O", "O", "O", "O", "O", "O", "O", "O", "O", "O", "O", "O", "O", "O", "O", "O", "O", "O", "O", "O", "O", "O", "O", "Sn", "Sn", "Sn", "Sn", "Sn", "Sn", "Sn", "Sn", "Sn", "Sn", "Sn", "Ba", "Ba", "Ba", "Ba", "Ba", "Ba", "Ba", "Ba", "Ba", "Ba", "Ba", "O", "O", "O", "O", "O", "O", "O", "O", "O", "O", "O", "O", "O", "O", "O", "O", "O", "O", "O", "O", "O", "O", "O", "O", "O", "O", "O", "O", "O", "O", "O", "O", "O", "O", "O", "O", "O", "O", "O", "Ta", "Ta", "Ta", "Sb", "Sb", "Sb", "Sb", "Sb", "Sb", "Sb", "Sb", "Sb", "Sb", "K", "K", "K", "K", "K", "K", "K", "K", "K", "K", "K", "K", "K"], "cell": [[5.751, 0.0, 0.0], [0.0, 5.751, 0.0], [-0.000247, -0.000182, 48.529357]], "positions": [[1.468989, 1.473624, 48.652038], [1.434499, 1.44101, 8.344891], [1.43952, 1.435748, 16.686476], [4.309999, 1.43449, 8.351428], [4.313566, 1.4378, 16.690077], [1.473681, 4.281332, 48.655065], [1.441001, 4.31651, 8.344891], [1.43744, 4.313003, 16.686424], [4.316501, 4.30999, 8.351428], [4.311489, 4.315112, 16.690109], [0.001443, 0.000896, 2.079796], [0.00403, 2.9e-05, 10.435199], [0.00134, -9e-05, 18.775866], [2.873825, 2.874315, 2.059761], [2.87147, 2.875529, 10.435199], [2.874318, 2.875405, 18.774992], [1.440254, 1.438761, 4.18023], [1.434499, 1.44101, 12.525507], [1.419934, 1.456672, 20.85176], [4.312027, 1.440186, 4.177285], [4.309999, 1.43449, 12.51897], [4.33126, 1.456681, 20.851001], [1.438864, 4.310589, 4.179426], [1.441001, 4.31651, 12.525507], [1.419815, 4.294021, 20.851759], [4.310641, 4.31194, 4.176558], [4.316501, 4.30999, 12.51897], [4.331179, 4.294219, 20.851021], [5.748285, 5.750747, 6.256596], [5.74697, -2.9e-05, 14.609278], [2.878191, 2.875607, 6.261988], [2.87953, 2.875471, 14.609278], [2.875567, 2.875346, 22.980037], [-0.000277, -0.000349, 0.005965], [0.0, 0.0, 8.348159], [-0.000192, -8.7e-05, 16.693792], [2.8755, 2.8755, 8.348159], [2.875737, 2.875412, 16.694184], [-0.000206, -9.4e-05, 4.171701], [0.0, 0.0, 12.522239], [0.000246, -8.8e-05, 20.854796], [2.875564, 2.875307, 4.181135], [2.8755, 2.8755, 12.522239], [2.875479, 2.875405, 20.855343], [2.875343, -9.3e-05, 2.093814], [2.87576, 0.000142, 10.435199], [2.875644, -8.4e-05, 18.796598], [5.750992, 2.875184, 2.093819], [5.75074, 2.875642, 10.435199], [5.750999, 2.875415, 18.770443], [2.87527, 5.750949, 6.266753], [2.87524, 5.750858, 14.609278], [0.000191, 2.875421, 6.266751], [0.00026, 2.875358, 14.609278], [2.2e-05, 2.8754, 22.844731], [1.42054, 1.44605, 24.918245], [1.433973, 1.434129, 32.792445], [1.433844, 1.433864, 40.65731], [4.330773, 1.44609, 24.917653], [4.316698, 1.433995, 32.793035], [4.317062, 1.433734, 40.658584], [4.276926, 1.469305, 0.12545], [1.420558, 4.304777, 24.918227], [1.434111, 4.316865, 32.792547], [1.433793, 4.317154, 40.658862], [4.330798, 4.304715, 24.917495], [4.316836, 4.316731, 32.793137], [4.317271, 4.317136, 40.660133], [4.281351, 4.276752, 0.128628], [-0.000599, -0.000174, 26.906803], [0.000316, -7e-05, 34.764135], [0.001374, 0.001994, 42.634133], [2.8763, 2.875449, 26.889726], [2.874514, 2.875199, 34.76204], [2.873851, 2.87304, 42.626182], [1.441646, 1.440622, 28.8577], [1.438776, 1.438678, 36.727544], [1.442117, 1.441586, 44.592206], [4.309325, 1.440602, 28.858405], [4.312259, 1.438884, 36.726511], [4.308778, 1.442106, 44.588924], [1.44171, 4.310268, 28.857854], [1.438475, 4.311919, 36.727354], [1.441662, 4.308233, 44.587819], [4.309381, 4.310169, 28.85842], [4.311958, 4.312126, 36.72632], [4.308255, 4.308691, 44.584976], [5.751451, -5.7e-05, 22.981838], [5.751083, -7.8e-05, 30.818057], [5.750418, -0.000127, 38.689729], [5.747097, 5.746012, 46.535091], [2.875436, 2.875381, 30.825565], [2.87622, 2.875605, 38.691825], [2.877585, 2.877866, 46.571807], [8.7e-05, -8.8e-05, 24.918585], [-9.5e-05, -7e-05, 32.792791], [-4e-05, -2.9e-05, 40.664512], [2.875625, 2.875408, 24.928252], [2.875405, 2.87543, 32.792791], [2.875331, 2.875183, 40.662768], [2.875299, 2.875425, 0.01594], [-7.5e-05, -9.4e-05, 28.861305], [-0.000133, -9.8e-05, 36.726932], [-0.00043, -0.000507, 44.60044], [2.87556, 2.875417, 28.864293], [2.875367, 2.875402, 36.726932], [2.875338, 2.875274, 44.594252], [2.875569, -7.5e-05, 26.910349], [2.875192, 5.750867, 34.771234], [2.875107, 5.751168, 42.639801], [1e-05, 2.875409, 26.930101], [-0.000131, 2.875357, 34.77108], [0.000106, 2.87488, 42.639793], [2.875569, -9.7e-05, 22.854172], [2.875392, -6.3e-05, 30.820066], [2.875542, -6.3e-05, 38.682631], [2.87526, -0.000732, 46.55157], [6e-06, 2.875418, 30.820871], [-0.000135, 2.875447, 38.682785], [-0.000483, 2.875287, 46.551532]]}}, "run_times": ["r²SCAN relaxation of a strained layer in the DFT code, 4 runs (20 atoms): 20 to 40 s each on 16 vCPUs (AMD EPYC).", "r²SCAN bands and permittivity of a strained layer in the DFT code, 2 runs (20 atoms): 62 to 110 s each on 16 vCPUs (AMD EPYC).", "r²SCAN, HSE06, dielectric-dependent hybrid and spin–orbit levels of a strained layer in the DFT code, 2 runs (20 atoms): 133 to 139 s each on 16 vCPUs (AMD EPYC).", "r²SCAN relaxation of the superlattice (120 atoms): 407 s on 16 vCPUs (AMD EPYC)."]}